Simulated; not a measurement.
{"film": "Ir", "face": "Ir(111)", "precursor": "Ir(C2H4)2Cp", "co_reactants": ["H2"], "abbreviations": {"CpH": "cyclopentadiene, C5H6", "Cp": "cyclopentadienyl, C5H5"}, "about": "A calculated cycle of thermal atomic layer deposition (ALD), in growth on one face of the film itself, so it says nothing of nucleation on another material. Its values are calculated, and use a measurement only where they say so. The precursor and the process may never have been tried, and volatility wasn't calculated. * marks an adsorbed species, (g) a gas and (s) a solid. Formulas show which atoms are joined, and no multiple bonds.", "caveat": "In rev-vdW-DF2's tests of this slab with Cl, CO and an adatom, a finer k-mesh than the energies' moved an energy of adsorption by up to 0.02 eV (1.0%), a wider cell (where the site was the same) by 0.05 eV (2.3%), and more held layers by 0.06 eV (2.9%), where the percentages are of those energies' mean size.", "series": ["Thermal ALD on Ir(111) with H2, in which the metal's precursor changes", "Thermal ALD on Ir(111) from Ir(C2H4)2Cp, in which the co-reactant changes", "Thermal ALD from Ir(C2H4)2Cp and H2, in which the film or its face changes"], "conditions": "Ir(C2H4)2Cp at 10 Pa for 2 s, then H2 at 100 Pa for 10 s, each followed by 5 s in vacuum.", "method": {"slab": "The slab was cut from the crystal at rev-vdW-DF2's lattice (a = 3.859 Å), and is 11.1 Å thick, with its lowest 67% of atoms held.", "dft": "Plane-wave PAW DFT in our DFT code. Each adsorbed fragment and each step was calculated alone on a slab about 11 to 14 Å wide. Learned potentials proposed poses and paths, and rev-vdW-DF2 gave the structures and the adsorbates' harmonic vibrations. r²SCAN+rVV10, optB88-vdW and RPBE are single points on those. optB88-vdW is close kin to rev-vdW-DF2, so their agreement shows little. RPBE has no dispersion, and can leave a molecule unbound on those structures, which acts as a false barrier to its landing, so its kinetics means little for bulky precursors.", "network": "The steps were listed by rule: the loss of each ligand, the scissions of small fragments, chosen transfers of H and of ligands, and the ways to volatile products. A step outside that list may be faster. A metal complex or silane that any of our cycles doses is taken only in the pose in which it lands, even where a step makes it on the face. Some have a form that is lower by 0.2 to about 2 eV, so such a step can be far too slow. A larger ligand breaks down only by the one or two routes that a rough search with the learned potential PET-MAD found easiest, and takes H in one order. That choice matters: for one Ru precursor, adding other cycles' carbon fragments cut the growth 7 to 600 times, and the precursor's own deposition thousands of times.", "rates": "Harmonic transition-state theory, on the adsorbates' own modes less a saddle's lowest, with those under 50 cm⁻¹ raised to that, and ideal gases with their full entropy. There's no tunnelling, and equivalent paths count once. Diffusion and a molecule's landing in its adsorbed state are assumed to have no barrier. An atom joins or leaves a solid, with no barrier, as a bare adatom. On a flat face a lone one usually lies well above the solid, so the last ligand may leave more easily at a real step or island. A metal atom can also do so with one of the face's O, as at a kink, and in a further run with one halogen. Either can give etching, which may or may not be real. Where DFT's layers of a compound film's own elements, or of Al or Zn, gather into islands, atoms also pass straight between those and the solids, which can speed etching as well as growth, though a step's values are a lone adatom's. Other atoms first have to leave theirs.", "simulation": "Our own mean-field rate equations, with 15 sites a nm² and nothing fitted to measurements, ran from the clean face for up to 100 cycles. Residues can go on building up for thousands, so even a growth that isn't marked as still changing may later fall, or stop. By-products never return, one with a metal, Si or B but no C or H leaves no faster than its vapour pressure in that functional allows (where it isn't also a reactant, and the calculated solids and 100 Pa of O2 can make it up; RPBE's is often many powers of ten above the others', and can give false etching), and the face keeps its structure. In a cycle, residues stay on top and block the face, and a solid that their chemical potentials favour is only noted. The precursor was also run by itself, on the steps that all its cycles on this face share, and once more with its metal's carbides, nitrides, oxides and phosphides free to grow and one atomic layer of the film within reach. Any carbon of its own can also become graphite, with no barrier, in a third such run, and in no other. In those three its own O, and its N except on a nitride, are crowded as its other fragments are. No other solid has a surface of its own, so the model can miss the growth of an oxide that ends a real window. The cycles ended sooner only where they repeated exactly, or were very slow to integrate. Any others are marked as still changing if their deposit varied by over 5% plus 0.005 atoms a nm² in the last 30, unless they swing. A swing's mean can depend on the time steps. Bare foreign adatoms that are under 1e-20 a site name no solid, unless the face also holds islands of them, or bare carbon chains.", "crowding": "A fragment's binding weakens as in DFT's layers of it, or of one with the same two or more atoms other than H, and steeply beyond the densest, which a small cell can make too sharp for a large ligand. Any other, and NH3, is raised by the layer's spreading pressure times its van der Waals footprint, and if it's volatile by at most its binding. Any attraction in DFT's layers is left out, unless single atoms gather into islands. A gas with a calculated vapour pressure counts as volatile above 1e-4 Pa, a sharp switch that can itself start or stop the growth. Only this cycle's own layers lend their curves, so another cycle on this face may crowd the same fragment differently. A molecule that may lie on top of the layer takes almost no room, so one that evaporates slowly can pile up past a layer. A metal complex's saddle is raised as its reactants are, and any other by the mean of its two sides. There are no hydrogen bonds between unlike species, so NH3 and H2O are hindered too much. In 5678 of our rev-vdW-DF2 calculations of a fragment or a saddle in a layer of another, made after this rule was chosen, the mean rise was 0.52 eV, and 0.80 eV by this rule, whose mean error was 0.50 eV (77% of the rises' mean size). 40% of those layers were of O, CO, Cl or F, and 75% on pure metals. A full layer can jam, since a step's products need their whole size in it, which can give a false lack of growth. Growth can be very sensitive to those sizes: making one residue 7% smaller cut one cycle's a hundredfold, and giving fragments that differ only in H their own sizes, in place of one, moved some onsets by over 200 K, in several functionals alike. The model also assumes that H crowds only H, that bare metal atoms crowd only each other, that a co-reactant's own O, N, halogen, Si, B, Al or Zn species crowd only each other (but for O beside a halide or oxide precursor), and that all the rest crowd each other. In DFT's layers those groups do crowd each other. The assumption stands in for a real layer's defects and for reactions on top of it, so the groups' amounts can add up to more than a real face holds. One further run has a single group. Where a layer was calculated in two cells, and its lone fragment binds more strongly in the wider one than in the narrower, that gain is left out, as is any smaller repulsion."}, "checks_against_measurements": ["This model missed our pass mark against published processes (70% of each outcome right, and temperatures within 50 K, better than guessing their median and 75% in order). So did an earlier version, whose cases guided its changes. It ran at its own doses, on flat faces, and is fitted to no case, but wasn't built blind to any. Growth counted, self-limited or not, at any temperature that the paper tried, unless one foreign solid stayed favoured. The figures are rev-vdW-DF2's. Its new cases are too few for a pass. Of 6 processes that grew the metal, it grew it in 3, but all of those are just old cases with one more dose. In 6 that grew an oxide or a nitride, it grew no metal, but nothing else either. For 7 precursors, its temperatures of decomposition were a mean 219 K from the published ones (42% of the absolute temperature; +162 K with its sign), or 120 K (23%; +40 K) if their carbon can become graphite, against 85 K for guessing their median. Many of the published ones are only upper bounds, and one is disputed. On the old cases, which are no test of the changes, it grew the metal in 19 of the 24 that did (RPBE in 4, and rev-vdW-DF2 in 2 if every adsorbate crowds every other), and wrongly in 3 of the 11 that didn't. It was off by 78 K (16%; +58 K) in 18 lowest reported temperatures of growth, against 47 K for guessing, and by 267 K (50%; +255 K) in 8 of decomposition, or 126 K (24%; +37 K) with graphite, against 86 K. Temperatures outside 50 to 650 °C count as those ends, and without graphite 9 of the 15 precursors didn't decompose below 650 °C. Most of the processes that grew the metal burn the ligands of Ru, Rh or Ir, and none confirms the model's growth from a chloride, or of a silicide or an aluminide.", "Against the tabulated enthalpies of 26 whole reactions of 12 precursors (halides, carbonyls and RuO₄), for each molecule of precursor, the mean absolute error was 1.57 eV (47% of the mean size) in rev-vdW-DF2, 1.59 (47%) in r²SCAN+rVV10, 1.94 (57%) in optB88-vdW and 1.76 (52%) in RPBE. Every one was too far uphill in every method, so the methods' spread doesn't show this error. VASP repeated three of them in all but RPBE, and was a further 0.05 to 0.36 eV uphill (2% to 13% of the error). In rev-vdW-DF2, 93 differences between them of over 0.3 eV (5.1 on average) were 15% off, and 95% had the right sign. So rev-vdW-DF2 missed our pass mark (0.5 eV and 15%). For 3 that burn two precursors' ligands, the mean absolute error was 5.53 eV (8.9% of the mean size) in rev-vdW-DF2, 4.46 (7.1%) in r²SCAN+rVV10, 5.67 (9.1%) in optB88-vdW and 4.88 (7.8%) in RPBE. So rev-vdW-DF2 missed our pass mark (the same).", "Against 15 barriers of small molecules on Ru, Rh, Ir and NiAl, derived from measurements (three are those of functionals that match molecular beams, one of them RPBE), the mean absolute error was 0.41 eV (46% of the mean size) in rev-vdW-DF2, 0.50 (55%) in r²SCAN+rVV10, 0.35 (39%) in optB88-vdW and 0.16 (18%) in RPBE. On average rev-vdW-DF2 put the 7 from the gas 0.56 eV (77%) too low, the 5 splittings on the surface 0.29 eV (31%) too low and the 3 recombinations 0.28 eV (22%) too high. In rev-vdW-DF2, 29 differences between them of over 0.2 eV (0.87 on average) were 58% off, and 86% had the right sign. So rev-vdW-DF2 missed our pass mark (0.2 eV and 25%, with differences under 50% off and 85% right in sign). RPBE met it. Trends between faces are barely tested. No measured case had a halogen, a precursor or a large ligand, or was on Mo or a silicide.", "Against 9 binding energies of H, O and small molecules on Ru, Rh and Ir, derived from measurements, the mean absolute error was 0.33 eV (29% of the mean size) in rev-vdW-DF2, 0.49 (43%) in r²SCAN+rVV10, 0.33 (29%) in optB88-vdW and 0.29 (25%) in RPBE. In rev-vdW-DF2, all of them were too strong. RPBE's error is mostly that of NH₃ and two alkanes, which it binds too weakly or not at all. In rev-vdW-DF2, 7 differences between them of over 0.2 eV (0.61 on average) were 25% off, and 100% had the right sign. So rev-vdW-DF2 missed our pass mark (0.2 eV and 25%, with differences under 50% off and 85% right in sign). Trends between faces are barely tested. No measured case had a halogen, a precursor or a large ligand, or was on Mo or a compound."], "this_network": {"fragments": 51, "steps": {"with a saddle": 64, "with no saddle on their lowest proposed path": 1, "with an estimated top": 4}, "layers": 9}, "how_steps_are_given": "Each functional's list is the reaction energy and the barrier (electronic, in eV), and log10 of the rate constant per second at 200, 300 and 400 °C. All are for the bare face, and count from reactants that lie apart, so crowding changes them. A rate is the constant times each reactant's coverage, and a landing's is for one site at its dose's pressure. The bonds and the prefactor are rev-vdW-DF2's, and the prefactor goes with the electronic barrier at 300 °C. The lists of fastest steps rank only scissions, chosen transfers and desorption, and not additions or most other reverse steps, which may be faster.", "cycle": {"simulation": "rev-vdW-DF2's at 375 °C", "outcome": "self-limited growth, with solid C favoured", "its last cycle's balance for each Ir atom, to two figures, without traces but with side reactions, which an endless supply of gas can make huge": "Ir(C2H4)2Cp(g) + 9.8 H2(g) → Ir(s) + 0.87 C2H4(g) + 7.3 CH4(g)", "route": "One closed route along that cycle's net flows, for one unit of Ir. Others run beside it, so its net reaction needn't be the balance.", "net": {"reaction": "Ir(C2H4)2Cp(g) + 23/2 H2(g) → Ir(s) + 9 CH4(g)", "electronic energy, and free energy at 200, 300 and 400 °C with each gas at 1 bar, in eV": {"rev-vdW-DF2": [-10.79, -7.52, -7.19, -6.82], "r²SCAN+rVV10": [-11.94, -8.66, -8.33, -7.97], "optB88-vdW": [-10.75, -7.48, -7.15, -6.78], "RPBE": [-11.69, -8.41, -8.08, -7.71]}, "agreement": "The functionals agree on the sign at 300 °C, where they differ by up to 1.18 eV, or 15% of its mean size.", "by_other_methods": {"about": "Enthalpy at 298 K, partly from measurement. The gases and the solid's free atoms are in each method, in Gaussians, with rev-vdW-DF2's vibrations. The atoms condense by their elements' measured enthalpies of sublimation (CRC Handbook, 2000), and a compound forms from its elements in rev-vdW-DF2. It has no spin–orbit coupling, whose lowering of a heavy atom would put deposition further downhill. No rate or simulation uses it. Against the tabulated enthalpies of 12 reductions of gaseous halides and oxides by H₂, the mean absolute error was 0.46 eV (20% of the mean size) in ωB97M-V, 0.55 (23%) in ωB97M(2) and 0.35 (15%) in CCSD(T). So ωB97M-V missed our pass mark (0.5 eV and 15%). On the 26 reactions by which the slabs' methods were checked, the mean absolute error was 0.72 eV (21% of the mean size) in ωB97M-V, 0.85 (25%) in ωB97M(2) and 0.32 (9.4%) in CCSD(T). On the 3 that burn ligands, the mean absolute error was 1.68 eV (2.7% of the mean size) in ωB97M-V, 1.68 (2.7%) in ωB97M(2) and 0.32 (2.1%) in CCSD(T) (on the 1 that gave a value). No scored case had Rh or Ir.", "enthalpy_at_25_°C_eV": {"CCSD(T)": -9.26, "ωB97M-V": -9.79, "ωB97M(2)": -9.01}}}, "doses": [{"dose": "Ir(C2H4)2Cp", "sum": "Ir(C2H4)2Cp(g) → Ir(s) + CCHCHCHC* + CCHCHC* + 4 H2(g)", "steps": [{"step": "Ir(C2H4)2Cp(g) → Ir(C2H4)2(Cp)*", "rev-vdW-DF2": [-1.07, 0.0, 3.7, 3.6, 3.6], "r²SCAN+rVV10": [-1.4, 0.0, 3.7, 3.6, 3.6], "optB88-vdW": [-1.12, 0.0, 3.7, 3.6, 3.6], "RPBE": [0.33, 0.33, -5.7, -5.0, -4.4]}, {"step": "Ir(C2H4)2(Cp)* → Ir(cyclo[CCHCHCHCH])(C2H4)2* + H*", "note": "Its lowest proposed path had no saddle. Any further barrier is the height of a pose on that path over the lowest one.", "rev-vdW-DF2": [-2.71, 0.16, 11.9, 12.1, 12.3], "r²SCAN+rVV10": [-3.01, 0.17, 11.8, 12.1, 12.2], "optB88-vdW": [-2.52, 0.18, 11.7, 12.0, 12.1], "RPBE": [-1.62, 0.3, 10.5, 11.0, 11.3], "log10_prefactor": 13.6}, {"step": "Ir(cyclo[CCHCHCHCH])(C2H4)2* → Ir(C2H4)2* + cyclo[CCHCHCHCH]*", "rev-vdW-DF2": [0.58, 0.83, 5.3, 6.8, 7.8], "r²SCAN+rVV10": [0.5, 0.88, 4.7, 6.3, 7.4], "optB88-vdW": [0.6, 0.73, 6.3, 7.6, 8.5], "RPBE": [0.51, 0.69, 6.7, 8.0, 8.9], "bonds_at_the_saddle": "Ir–C 3.17 Å", "log10_prefactor": 14.0}, {"step": "Ir(C2H4)2* → Ir(C2H4)* + C2H4*", "rev-vdW-DF2": [-0.24, 0.26, 10.0, 10.4, 10.7], "r²SCAN+rVV10": [-0.21, 0.28, 9.7, 10.2, 10.5], "optB88-vdW": [-0.24, 0.27, 9.8, 10.3, 10.6], "RPBE": [-0.31, 0.32, 9.4, 9.9, 10.2], "bonds_at_the_saddle": "Ir–C 2.86 Å", "log10_prefactor": 12.7}, {"step": "cyclo[CCHCHCHCH]* → CHCHCHCHC*", "rev-vdW-DF2": [-0.77, 0.88, 4.1, 5.6, 6.8], "r²SCAN+rVV10": [-0.87, 0.86, 4.3, 5.9, 7.0], "optB88-vdW": [-0.73, 0.92, 3.6, 5.3, 6.5], "RPBE": [-0.75, 0.9, 3.9, 5.5, 6.7], "bonds_at_the_saddle": "C–C 2.00 Å", "log10_prefactor": 13.4}, {"step": "CHCHCHCHC* → CCHCHCHC* + H*", "rev-vdW-DF2": [-0.17, 0.52, 9.1, 9.9, 10.5], "r²SCAN+rVV10": [-0.21, 0.49, 9.4, 10.2, 10.7], "optB88-vdW": [-0.2, 0.55, 8.8, 9.7, 10.3], "RPBE": [-0.25, 0.49, 9.4, 10.1, 10.7], "bonds_at_the_saddle": "C–H 1.32 Å", "log10_prefactor": 14.4}, {"step": "Ir(C2H4)* → Ir* + C2H4*", "rev-vdW-DF2": [0.68, 1.09, 0.6, 2.5, 3.9], "r²SCAN+rVV10": [0.74, 1.11, 0.4, 2.4, 3.8], "optB88-vdW": [0.67, 1.12, 0.3, 2.3, 3.7], "RPBE": [1.04, 1.48, -3.6, -0.9, 1.0], "bonds_at_the_saddle": "Ir–C 2.36 Å", "log10_prefactor": 12.1}, {"step": "C2H4* → CH2CH* + H*", "times": "2", "rev-vdW-DF2": [-0.17, 0.28, 10.9, 11.2, 11.4], "r²SCAN+rVV10": [-0.25, 0.2, 11.7, 11.8, 12.0], "optB88-vdW": [-0.08, 0.4, 9.6, 10.1, 10.5], "RPBE": [-0.06, 0.39, 9.7, 10.2, 10.6], "bonds_at_the_saddle": "C–H 1.48 Å", "log10_prefactor": 13.6}, {"step": "CH2CH* → C2H2* + H*", "rev-vdW-DF2": [-0.35, 0.32, 10.6, 11.1, 11.4], "r²SCAN+rVV10": [-0.48, 0.21, 11.8, 12.0, 12.2], "optB88-vdW": [-0.29, 0.42, 9.5, 10.2, 10.6], "RPBE": [-0.29, 0.38, 10.0, 10.5, 10.9], "bonds_at_the_saddle": "C–H 1.37 Å", "log10_prefactor": 13.8}, {"step": "CH2CH* → CH2C* + H*", "rev-vdW-DF2": [-0.45, 0.17, 12.1, 12.3, 12.5], "r²SCAN+rVV10": [-0.6, 0.04, 13.0, 13.1, 13.1], "optB88-vdW": [-0.39, 0.26, 11.2, 11.6, 11.8], "RPBE": [-0.42, 0.19, 11.9, 12.1, 12.3], "bonds_at_the_saddle": "C–H 1.39 Å", "log10_prefactor": 13.8}, {"step": "C2H2* → 2 CH*", "rev-vdW-DF2": [-0.63, 0.63, 6.7, 7.7, 8.5], "r²SCAN+rVV10": [-0.71, 0.61, 6.9, 7.9, 8.7], "optB88-vdW": [-0.56, 0.67, 6.2, 7.4, 8.2], "RPBE": [-0.58, 0.66, 6.4, 7.5, 8.3], "bonds_at_the_saddle": "C–C 2.33 Å", "log10_prefactor": 13.3}, {"step": "CH2C* → CHC* + H*", "rev-vdW-DF2": [0.66, 1.44, -0.1, 2.3, 4.0], "r²SCAN+rVV10": [0.58, 1.46, -0.4, 2.0, 3.8], "optB88-vdW": [0.72, 1.5, -0.8, 1.7, 3.5], "RPBE": [0.75, 1.55, -1.3, 1.3, 3.1], "bonds_at_the_saddle": "C–H 1.60 Å", "log10_prefactor": 14.9}, {"step": "CHC* + CH* → CHCHC*", "rev-vdW-DF2": [0.0, 1.27, -0.5, 1.8, 3.4], "r²SCAN+rVV10": [0.08, 1.4, -1.9, 0.7, 2.5], "optB88-vdW": [-0.05, 1.25, -0.3, 2.0, 3.6], "RPBE": [-0.01, 1.27, -0.6, 1.8, 3.4], "bonds_at_the_saddle": "C–C 2.00 Å", "log10_prefactor": 13.0}, {"step": "CHCHC* + CH* → CHCHCHC*", "rev-vdW-DF2": [0.22, 1.1, 1.2, 3.3, 4.7], "r²SCAN+rVV10": [0.3, 1.22, 0.0, 2.2, 3.8], "optB88-vdW": [0.18, 1.11, 1.1, 3.2, 4.6], "RPBE": [0.19, 1.12, 1.1, 3.2, 4.6], "bonds_at_the_saddle": "C–C 1.95 Å", "log10_prefactor": 13.0}, {"step": "CHCHCHC* → CCHCHC* + H*", "rev-vdW-DF2": [-0.28, 0.32, 11.0, 11.4, 11.7], "r²SCAN+rVV10": [-0.36, 0.27, 11.6, 11.9, 12.1], "optB88-vdW": [-0.21, 0.43, 9.9, 10.5, 11.0], "RPBE": [-0.22, 0.39, 10.3, 10.8, 11.2], "bonds_at_the_saddle": "C–H 1.46 Å", "log10_prefactor": 14.3}, {"step": "2 H* → H2*", "times": "4", "rev-vdW-DF2": [0.96, 1.01, 4.0, 6.0, 7.3], "r²SCAN+rVV10": [1.18, 1.19, 2.2, 4.4, 6.0], "optB88-vdW": [0.88, 0.95, 4.7, 6.5, 7.8], "RPBE": [0.77, 0.93, 4.9, 6.7, 7.9], "bonds_at_the_saddle": "H–H 0.76 Å", "log10_prefactor": 14.9}, {"step": "H2* → H2(g)", "times": "4", "rev-vdW-DF2": [0.05, 0.05, 11.1, 11.0, 11.0], "r²SCAN+rVV10": [0.06, 0.06, 11.0, 10.9, 10.9], "optB88-vdW": [0.06, 0.06, 11.0, 10.9, 10.9], "RPBE": [-0.02, 0.0, 11.8, 11.6, 11.5], "log10_prefactor": 11.4}, {"step": "Ir* → Ir(s)", "reaction_energy_eV": {"rev-vdW-DF2": -1.83, "r²SCAN+rVV10": -1.93, "optB88-vdW": -1.73, "RPBE": -1.72}}]}, {"dose": "H2", "sum": "CCHCHCHC* + CCHCHC* + 31/2 H2(g) → 9 CH4(g)", "steps": [{"step": "H2(g) → H2*", "times": "31/2", "rev-vdW-DF2": [-0.05, 0.0, 5.8, 5.7, 5.7], "r²SCAN+rVV10": [-0.06, 0.0, 5.8, 5.7, 5.7], "optB88-vdW": [-0.06, 0.0, 5.8, 5.7, 5.7], "RPBE": [0.02, 0.02, 5.8, 5.7, 5.7]}, {"step": "H2* → 2 H*", "times": "31/2", "rev-vdW-DF2": [-0.96, 0.06, 10.7, 10.8, 10.9], "r²SCAN+rVV10": [-1.18, 0.0, 11.3, 11.3, 11.3], "optB88-vdW": [-0.88, 0.07, 10.6, 10.7, 10.8], "RPBE": [-0.77, 0.16, 9.6, 9.9, 10.1], "bonds_at_the_saddle": "H–H 0.76 Å", "log10_prefactor": 11.3}, {"step": "CCHCHCHC* + H* → CHCHCHCHC*", "rev-vdW-DF2": [0.17, 0.69, 4.9, 6.2, 7.1], "r²SCAN+rVV10": [0.21, 0.7, 4.9, 6.1, 7.0], "optB88-vdW": [0.2, 0.75, 4.3, 5.7, 6.7], "RPBE": [0.25, 0.75, 4.3, 5.7, 6.7], "bonds_at_the_saddle": "C–H 1.32 Å", "log10_prefactor": 12.3}, {"step": "CHCHCHCHC* → CHCHCHC* + CH*", "rev-vdW-DF2": [-0.05, 1.13, 2.0, 4.0, 5.5], "r²SCAN+rVV10": [-0.13, 1.17, 1.5, 3.6, 5.1], "optB88-vdW": [0.01, 1.12, 2.1, 4.1, 5.5], "RPBE": [-0.06, 1.06, 2.8, 4.7, 6.0], "bonds_at_the_saddle": "C–C 1.88 Å", "log10_prefactor": 14.0}, {"step": "CCHCHC* + H* → CHCHCHC*", "rev-vdW-DF2": [0.28, 0.6, 6.7, 7.8, 8.5], "r²SCAN+rVV10": [0.36, 0.63, 6.4, 7.5, 8.3], "optB88-vdW": [0.21, 0.64, 6.3, 7.4, 8.2], "RPBE": [0.22, 0.61, 6.5, 7.7, 8.4], "bonds_at_the_saddle": "C–H 1.46 Å", "log10_prefactor": 13.0}, {"step": "CHCHCHC* → CHCHC* + CH*", "times": "2", "rev-vdW-DF2": [-0.22, 0.89, 4.4, 6.0, 7.1], "r²SCAN+rVV10": [-0.3, 0.92, 4.0, 5.7, 6.8], "optB88-vdW": [-0.18, 0.94, 3.8, 5.5, 6.7], "RPBE": [-0.19, 0.93, 3.9, 5.6, 6.7], "bonds_at_the_saddle": "C–C 1.95 Å", "log10_prefactor": 13.7}, {"step": "CHCHC* → CHC* + CH*", "times": "2", "rev-vdW-DF2": [0.0, 1.27, 0.6, 2.9, 4.5], "r²SCAN+rVV10": [-0.08, 1.32, 0.2, 2.5, 4.1], "optB88-vdW": [0.05, 1.3, 0.4, 2.7, 4.3], "RPBE": [0.01, 1.29, 0.5, 2.8, 4.4], "bonds_at_the_saddle": "C–C 2.00 Å", "log10_prefactor": 14.1}, {"step": "CHC* + H* → C2H2*", "times": "2", "rev-vdW-DF2": [-0.56, 0.78, 5.0, 6.4, 7.4], "r²SCAN+rVV10": [-0.46, 0.82, 4.5, 6.0, 7.1], "optB88-vdW": [-0.61, 0.83, 4.4, 5.9, 7.0], "RPBE": [-0.61, 0.81, 4.7, 6.1, 7.1], "bonds_at_the_saddle": "C–H 1.48 Å", "log10_prefactor": 13.2}, {"step": "C2H2* → 2 CH*", "times": "2", "values": "as above"}, {"step": "CH* + H* → CH2*", "times": "9", "rev-vdW-DF2": [0.74, 0.82, 3.5, 5.1, 6.3], "r²SCAN+rVV10": [0.85, 0.91, 2.5, 4.3, 5.6], "optB88-vdW": [0.67, 0.78, 3.9, 5.5, 6.5], "RPBE": [0.67, 0.77, 4.0, 5.5, 6.6], "bonds_at_the_saddle": "C–H 1.13 Å", "log10_prefactor": 12.3}, {"step": "CH2* + H* → CH3*", "times": "9", "rev-vdW-DF2": [0.09, 0.4, 8.4, 9.2, 9.7], "r²SCAN+rVV10": [0.17, 0.41, 8.4, 9.1, 9.7], "optB88-vdW": [0.0, 0.43, 8.1, 8.9, 9.5], "RPBE": [-0.06, 0.39, 8.6, 9.3, 9.8], "bonds_at_the_saddle": "C–H 1.51 Å", "log10_prefactor": 12.7}, {"step": "CH3* + H* → CH4*", "times": "9", "rev-vdW-DF2": [0.13, 0.71, 5.5, 6.8, 7.7], "r²SCAN+rVV10": [0.25, 0.75, 5.1, 6.5, 7.4], "optB88-vdW": [0.08, 0.77, 4.9, 6.3, 7.3], "RPBE": [-0.22, 0.69, 5.7, 7.0, 7.9], "bonds_at_the_saddle": "C–H 1.51 Å", "log10_prefactor": 13.0}, {"step": "CH4* → CH4(g)", "times": "9", "rev-vdW-DF2": [0.14, 0.14, 11.4, 11.5, 11.5], "r²SCAN+rVV10": [0.19, 0.19, 10.9, 11.0, 11.1], "optB88-vdW": [0.18, 0.18, 11.0, 11.1, 11.2], "RPBE": [-0.09, 0.0, 13.0, 13.1, 13.1], "log10_prefactor": 12.7}]}]}, "competing_reactions": {"fastest_steps_of_each_reactant_and_ligand": {"Ir(C2H4)2(Cp)*": [{"step": "Ir(C2H4)2(Cp)* → Ir(cyclo[CCHCHCHCH])(C2H4)2* + H*", "values": "as above"}, {"step": "Ir(C2H4)2(Cp)* → Ir(C2H4)2Cp(g)", "rev-vdW-DF2": [1.07, 1.07, 7.5, 9.4, 10.7], "r²SCAN+rVV10": [1.4, 1.4, 4.0, 6.5, 8.2], "optB88-vdW": [1.12, 1.12, 6.9, 8.9, 10.3], "RPBE": [-0.33, 0.0, 13.0, 13.1, 13.1], "log10_prefactor": 18.8}, {"step": "Ir(C2H4)2(Cp)* → Ir(C2H4)2* + (Cp)*", "note": "Its top isn't a converged saddle, but is held where a learned potential's was.", "rev-vdW-DF2": [-2.73, 0.56, 8.2, 9.2, 9.9], "r²SCAN+rVV10": [-3.06, 0.61, 7.7, 8.8, 9.5], "optB88-vdW": [-2.58, 0.62, 7.6, 8.7, 9.5], "RPBE": [-1.78, 0.76, 6.1, 7.5, 8.4], "log10_prefactor": 14.1}], "H2*": [{"step": "H2* → H2(g)", "values": "as above"}, {"step": "H2* → 2 H*", "values": "as above"}], "C2H4*": [{"step": "C2H4* → CH2CH* + H*", "values": "as above"}, {"step": "C2H4* → C2H4(g)", "rev-vdW-DF2": [1.39, 1.39, 2.7, 5.1, 6.8], "r²SCAN+rVV10": [1.6, 1.6, 0.4, 3.2, 5.2], "optB88-vdW": [1.35, 1.35, 3.1, 5.5, 7.1], "RPBE": [0.61, 0.61, 11.0, 12.0, 12.7], "log10_prefactor": 17.3}, {"step": "C2H4* → 2 CH2*", "rev-vdW-DF2": [0.34, 1.45, -1.7, 0.9, 2.8], "r²SCAN+rVV10": [0.27, 1.45, -1.7, 0.9, 2.8], "optB88-vdW": [0.41, 1.52, -2.4, 0.4, 2.3], "RPBE": [0.42, 1.54, -2.6, 0.2, 2.1], "bonds_at_the_saddle": "C–C 2.07 Å", "log10_prefactor": 13.7}], "(Cp)*": [{"step": "(Cp)* → cyclo[CCHCHCHCH]* + H*", "rev-vdW-DF2": [0.6, 1.15, 2.8, 4.7, 6.0], "r²SCAN+rVV10": [0.56, 1.15, 2.8, 4.7, 6.0], "optB88-vdW": [0.66, 1.21, 2.1, 4.1, 5.6], "RPBE": [0.68, 1.21, 2.2, 4.2, 5.6], "bonds_at_the_saddle": "C–H 1.57 Å", "log10_prefactor": 14.8}, {"step": "(Cp)* → CHCHCHCHCH*", "rev-vdW-DF2": [0.11, 1.13, 1.6, 3.7, 5.1], "r²SCAN+rVV10": [0.09, 1.17, 1.3, 3.4, 4.8], "optB88-vdW": [0.15, 1.19, 1.0, 3.2, 4.7], "RPBE": [0.19, 1.21, 0.9, 3.0, 4.5], "bonds_at_the_saddle": "C–C 2.02 Å", "log10_prefactor": 13.6}]}, "the_precursor_alone": {"about": "One dose and purge of the precursor on the clean face at 400 °C, in rev-vdW-DF2's simulation.", "gases_given_off_less_taken_up_per_nm2": {"H2(g)": 7.0, "Ir(C2H4)2Cp(g)": -1.9, "C2H4(g)": 0.46}, "left_on_each_nm2": {"CCHCHC*": 2.9, "CCHCHCHC*": 0.77, "C*": 0.15}, "one_of_its_routes": "Ir(C2H4)2Cp(g) → Ir(s) + CCHCHCHC* + 2 C2H4(g) + H2(g)", "steps": [{"step": "Ir(C2H4)2Cp(g) → Ir(C2H4)2(Cp)*", "values": "as above"}, {"step": "Ir(C2H4)2(Cp)* → Ir(cyclo[CCHCHCHCH])(C2H4)2* + H*", "values": "as above"}, {"step": "Ir(cyclo[CCHCHCHCH])(C2H4)2* → Ir(C2H4)2* + cyclo[CCHCHCHCH]*", "values": "as above"}, {"step": "Ir(C2H4)2* → Ir(C2H4)* + C2H4*", "values": "as above"}, {"step": "cyclo[CCHCHCHCH]* → CHCHCHCHC*", "values": "as above"}, {"step": "CHCHCHCHC* → CCHCHCHC* + H*", "values": "as above"}, {"step": "Ir(C2H4)* → Ir* + C2H4*", "values": "as above"}, {"step": "C2H4* → C2H4(g)", "times": "2", "values": "as above"}, {"step": "2 H* → H2*", "values": "as above"}, {"step": "H2* → H2(g)", "values": "as above"}, {"step": "Ir* → Ir(s)", "values": "as above"}]}, "by_thermodynamics": {"about": "Each reactant's most favourable overall reaction by itself or with the film, whatever its rate, among the calculated solids and this network's gases, by rev-vdW-DF2's free energy at 300 °C.", "Ir(C2H4)2Cp": {"reaction": "Ir(C2H4)2Cp(g) → Ir(s) + 23/4 C(s) + 13/4 CH4(g)", "electronic energy, and free energy at 200, 300 and 400 °C with each gas at 1 bar, in eV": {"rev-vdW-DF2": [-5.13, -6.44, -6.68, -6.92], "r²SCAN+rVV10": [-5.27, -6.58, -6.82, -7.06], "optB88-vdW": [-5.21, -6.52, -6.77, -7.0], "RPBE": [-4.32, -5.63, -5.88, -6.11]}, "agreement": "The functionals agree on the sign at 300 °C, where they differ by up to 0.94 eV, or 14% of its mean size."}, "H2": "none"}, "decomposition_in_the_gas": {"method": "Single points in Gaussian bases in our DFT code, on PBE0-D3(BJ) structures, for the single steps that a search with the learned potential OrbMol-v2 found likeliest. Saddles have transition-state theory's rates, and bonds that break without one a ceiling, from rejoining at every collision. The rates are for 10 Pa of the vapour in 100 Pa of N2, and are forward ones alone, so less is lost where the products rejoin. Surfaces, chains and routes of several steps aren't counted, and can be far faster. Against 5 measured rates of silanes' and aluminium alkyls' eliminations at high pressure, the rates were off by a mean factor of 18.1 in ωB97M-V, 19.8 in PBE0-D3(BJ) and 86.0 in r²SCAN-D4. As free-energy barriers, in ωB97M-V, 8 differences between them of over 0.2 eV (0.68 on average) were 29% off, and 100% had the right sign. So ωB97M-V missed our pass mark (tenfold, with differences under 50% off and 85% right in sign). No transition metal's rate was checked, nor the slowing at low pressure. These rates aren't in the simulation.", "Ir(C2H4)2Cp": {"fastest_at_400_°C": "Ir(C2H4)2Cp → Ir(C2H4)Cp + C2H4", "log10 of a ceiling on the calculated channels' forward rate per second at 200, 300 and 400 °C": {"ωB97M-V": [-3.6, 0.2, 2.9], "PBE0-D3(BJ)": [-4.6, -0.6, 2.2], "r²SCAN-D4": [-4.5, -0.5, 2.4], "ωB97M(2)": [-5.3, -1.1, 1.8], "CCSD(T)": [-4.0, -0.1, 2.7]}}, "H2": {"fastest_at_400_°C": "H2 → 2 H", "log10 of a ceiling on the calculated channels' forward rate per second at 200, 300 and 400 °C": {"ωB97M-V": [-39.8, -31.6, -25.8], "PBE0-D3(BJ)": [-38.0, -30.1, -24.5], "r²SCAN-D4": [-39.4, -31.3, -25.6], "ωB97M(2)": [-39.8, -31.6, -25.8], "CCSD(T)": [-40.2, -31.9, -26.1]}}}}, "simulated_growth": {"about": "Simulated every 25 °C. Growth is the metal's atoms a nm² in the last cycle, and counts from 0.15. It's unlimited, as in chemical vapour deposition, if it's over 30 or if a dose of the precursor by itself still deposits over a quarter as much after 200 to 1,900 s of it, on the shared steps, which lack any traps or routes that this cycle's add. That deposit may then still be changing, by tenfold or more. What one reactant deposits otherwise is named at about that share, and etching is a net loss of the metal. Such rates assume an endless supply of gas. Self-limited growth needn't be saturated, since the cycle may clear the residues that stop a reactant by itself. A window is where growth is self-limited, the metal's share of the deposit is within 9 at.% of the film's, the precursor doesn't go on depositing with its residues, and no foreign solid is named. One is named only if it's favoured at the end of every dose (in unlimited growth, of the precursor's), among the elements and the incomplete set of compounds, nearly all binary, that were calculated. The face also has to hold over one atom a nm² of each of its foreign elements, even if only in whole ligands, so a solid may be favoured within a window too. Of several, the one that gains most for each of its atoms is named, though another may be more stable. All four functionals put every checked deposition from a halide, a carbonyl or RuO4 too far uphill, by about half of its enthalpy's mean size, so a lack of growth, or etching, may be false even where they agree.", "doubt": "The precursor's carbon has no sink in the model's main runs, so any that stays shuts the face, and limits the growth by assumption. A lack of deposition by the precursor alone, or a window's upper end, is therefore no sign that it's stable. In the other limit, if its carbon can also become graphite with no barrier, which may be too easy, the precursor alone first goes on depositing at 400 °C in rev-vdW-DF2. Only bare C atoms and chains become graphite, so any other fragments can jam the face, and delay that by over 100 K.", "rev-vdW-DF2": {"outcomes": {"50 to 100 °C": "no growth of Ir", "125 to 300 °C": "no growth of Ir, with solid C favoured", "325 to 650 °C": "self-limited growth, with solid C favoured"}, "°C": [100, 150, 200, 250, 300, 350, 400], "Ir in a cycle": [0, 0.035, 0.0088, 0.048, 0.14, 0.59, 1.4], "Ir from the precursor alone, with no sink for its carbon": [0, 0.0092, 0.013, 0, 0, 0, 0], "Ir from the precursor alone, if its residues can form solids, and its carbon graphite, with no barrier": [0, 0.0069, 0.0083, 0, 0, 0, 3.0], "earlier_cycles_that_did_grow_where_the_last_doesn't,_if_ten_or_more": {"150 °C": 11}, "C left in broken ligands by its first dose": [9.1, 8.0, 11, 13, 15, 16, 16], "at_300_°C_where_the_cycles_give_no_growth": {"left_on_each_nm2": {"CCHCHC*": 4.0, "C*": 0.28}, "most_limiting_step": "CH3* + H* → CH4*, in the dose and purge of H2. Its barrier on the bare face is 0.71 eV. Made ten times faster both ways, it raises the growth a few cycles later from 0.14 to 1.2, the most of 21 tried that pile up no residue. Over the last 20 of 200 more cycles the mean growth is 1.2 with that haste, and 0.14 without."}}, "r²SCAN+rVV10": {"outcomes": {"50 to 200 °C": "no growth of Ir", "225 to 650 °C": "self-limited growth"}, "°C": [100, 150, 200, 250, 300, 350, 400], "Ir in a cycle": [0, 0.038, 0.087, 0.55, 1.4, 1.7, 1.8], "Ir from the precursor alone, with no sink for its carbon": [0, 0, 0.0091, 0, 0, 0, 0], "Ir from the precursor alone, if its residues can form solids, and its carbon graphite, with no barrier": [0, 0.0053, 0.0053, 0, 0, 0, 0.017], "still_changing_in_the_last_cycle": "175 °C", "C left in broken ligands by its first dose": [9.2, 9.1, 9.8, 14, 16, 16, 16], "at_200_°C_where_the_cycles_give_no_growth": {"left_on_each_nm2": {"CCHCHC*": 2.2, "CHCHC*": 2.1, "CCHCHCHC*": 0.16, "H*": 0.07}, "most_limiting_step": "CHCHCHCHC* → CHCHCHC* + CH*, in the dose and purge of H2. Its barrier on the bare face is 1.17 eV. Made ten times faster both ways, it raises the growth a few cycles later from 0.087 to 0.21, the most of 24 tried that pile up no residue. Over the last 20 of 200 more cycles the mean growth is 0.21 with that haste, and 0.087 without."}}, "optB88-vdW": {"outcomes": {"50 to 100 °C": "no growth of Ir", "125 to 275 °C": "no growth of Ir, with solid C favoured", "300 to 600 °C": "self-limited growth, with solid C favoured", "625 to 650 °C": "self-limited growth"}, "°C": [100, 150, 200, 250, 300, 350, 400], "Ir in a cycle": [0, 0.056, 0.017, 0.098, 0.19, 0.92, 1.8], "Ir from the precursor alone, with no sink for its carbon": [0, 0.0074, 0.0082, 0, 0, 0, 0], "Ir from the precursor alone, if its residues can form solids, and its carbon graphite, with no barrier": [0, 0.014, 0.0059, 0, 0, 0, 2.9], "still_changing_in_the_last_cycle": "200 °C", "earlier_cycles_that_did_grow_where_the_last_doesn't,_if_ten_or_more": {"175 °C": 13}, "C left in broken ligands by its first dose": [8.9, 5.6, 7.0, 14, 15, 15, 16], "at_275_°C_where_the_cycles_give_no_growth": {"left_on_each_nm2": {"CCHCHC*": 4.0, "CCHCHCHC*": 0.11}, "most_limiting_step": "CH3* + H* → CH4*, in the dose and purge of H2. Its barrier on the bare face is 0.77 eV. Made ten times faster both ways, it raises the growth a few cycles later from 0.083 to 0.56, the most of 23 tried that pile up no residue. Over the last 20 of 200 more cycles the mean growth is 0.56 with that haste, and 0.083 without."}}, "RPBE": {"outcomes": {"50 to 650 °C": "no growth of Ir"}, "°C": [100, 150, 200, 250, 300, 350, 400], "Ir in a cycle": [0, 0, 0, 0, 0, 0, 0], "Ir from the precursor alone, with no sink for its carbon": [0, 0, 0, 0, 0, 0, 0], "Ir from the precursor alone, if its residues can form solids, and its carbon graphite, with no barrier": [0, 0, 0, 0, 0, 0, 0], "C left in broken ligands by its first dose": [0, 0, 0, 0, 0, 0, 0], "at_400_°C_where_the_cycles_give_no_growth": {"left_on_each_nm2": {}, "most_limiting_step": "Ir(C2H4)2(Cp)* → Ir(cyclo[CCHCHCHCH])(C2H4)2* + H*, in the dose and purge of Ir(C2H4)2Cp. Its barrier on the bare face is 0.30 eV. Made ten times faster both ways, it raises the growth a few cycles later from 1.5e-05 to 0.00014, the most of 17 tried that pile up no residue. Over the last 20 of 200 more cycles the mean growth is 0.00013 with that haste, and 1.5e-05 without."}}, "rev-vdW-DF2, if every adsorbate crowds every other": {"50 °C": "no growth of Ir", "75 to 325 °C": "no growth of Ir, with solid C favoured", "350 to 650 °C": "self-limited growth, with solid C favoured"}}, "one_simulated_cycle": {"about": "Cycle 9 of rev-vdW-DF2's simulation at 375 °C, on each nm². Only the largest amounts are given.", "doses": [{"dose": "Ir(C2H4)2Cp", "gases_given_off_less_taken_up": {"H2(g)": 2.9, "Ir(C2H4)2Cp(g)": -1.0, "C2H4(g)": 0.34}, "left_after_its_purge": {"CCHCHC*": 3.0, "CCHCHCHC*": 0.87}}, {"dose": "H2", "gases_given_off_less_taken_up": {"H2(g)": -13, "CH4(g)": 7.4, "C2H4(g)": 0.54}, "left_after_its_purge": {"C*": 2.6, "CCHCHC*": 1.3}}]}, "simulated_window_up_to_400_°C": {"rev-vdW-DF2": "none", "r²SCAN+rVV10": "225 to 400 °C", "optB88-vdW": "none", "RPBE": "none", "agreement": "The functionals disagree on whether there is one.", "rev-vdW-DF2, if every adsorbate crowds every other": "none", "what the precursor's own deposition leaves of each window if its carbon can also become graphite with no barrier": {"r²SCAN+rVV10": "225 to 400 °C"}, "self-limited growth, without the window's other conditions": {"rev-vdW-DF2": "325 to 400 °C", "r²SCAN+rVV10": "225 to 400 °C", "optB88-vdW": "300 to 400 °C", "RPBE": "none"}}}